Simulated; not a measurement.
{"reaction": "[Fe(H₂O)₆]³⁺ + C₃H₆NO₂⁻ ⇌ [Fe(C₃H₇NO₂)(OH)(H₂O)₄]²⁺ + H₂O", "what": "Binding of C₃H₆NO₂⁻, to give Fe(III) with 1 × L-alaninate, at a net charge of +2", "ligand": {"name": "L-alaninate", "as_a_neutral_molecule": "C₃H₇NO₂", "SMILES_without_its_movable_protons,_and_with_its_donors_numbered": "[NH2:1][C@@H](C)C([O-:2])=[O:3]"}, "about": "An equilibrium in water at 25 °C and infinite dilution, of the sort that decides what wet etches, cleans and polishes dissolve and keep in solution. A complex here has one central atom, and is given in its lowest form found, with whatever number of bound waters that has. Ions and ligands are crossed to fill series, so many of these species would really precipitate, polymerise or react further, or form too slowly to be seen, and none of that is considered.", "series": ["Binding of C₃H₆NO₂⁻, to give M(III) with 1 × L-alaninate, at a net charge of +2", "Binding of L, with a charge of −1, to give Fe(III) with 1 × L, at a net charge of +2", "Binding of C₃H₆NO₂⁻, to give Fe(III) with n × L-alaninate, at a net charge of +3 − n"], "method": {"solvent": "There are two models of the water, both inside a continuum. The fuller one gives each solute 12 explicit outer waters, beyond any that are bound to its centre. The other has no outer waters. The continuum has no hydrogen bonds, and hydrates small or highly charged ions too weakly, so without outer waters a reaction that neutralises charge is often too favourable by many powers of ten.", "structures": "The learned potential OrbMol-v2, with a cheap continuum and corrections from DFT, searched the number of bound waters, the donors, the protons' places, the shape and the conformation. The lowest forms were then relaxed in B3LYP-D4 by PySCF, in C-PCM water with SMD's radii, with def2-SVP on H to F, def2-TZVP on heavier atoms (less the main groups' f functions), and diffuse functions on N, chalcogens and halogens. They were ranked by their free energy in ωB97M-V, the main method, less 8 kJ/mol for each bound water, which is our estimate of its gain from outer waters. The lowest was given outer waters, as were any close second and any likely form with one or two more bound waters, which may last only among outer ones. The lowest of those was then taken, by that method and the potential's vibrations, or by DFT's own where those were in doubt. It's used in every method. The model with no outer waters uses the form from which that cluster was begun, which needn't be its own lowest. Except under its clusters, a species is described below as it is with no outer waters.", "outer_waters": "The learned potential searched about 250 arrangements of the outer waters on that form, and B3LYP-D4 relaxed the whole of the likeliest cluster in which the solute keeps its protons and ligands. Its vibrations are from one-sided differences of DFT's forces, less the potential's estimate of their anharmonic error. A solute X has the chemical potential of X(H₂O)₁₂, less that of (H₂O)₁₂ at a twelfth of the liquid's concentration. One minimum so stands for the liquid's many arrangements. Bound waters may come off as it relaxes, which leaves more than 12 outer ones, and those further ones are subtracted at water's own chemical potential. The solute's conformation isn't searched again among the waters, so it may keep an inner hydrogen bond that they would really open. A free ligand, or an ion with only water's ligands, usually has the mean of two or three independent searches. Any CCSD(T) value with outer waters is ωB97M-V's, plus what CCSD(T) changes in the reaction without them, in which each proton is for this counted as H₃O⁺ less H₂O. There is none if a species has another form among the waters.", "free_energies": "All methods share the terms for nuclear motion: a rigid rotor with B3LYP-D4's unscaled harmonic vibrations, from differences of its forces, with Grimme's free-rotor entropy for modes under about 100 cm⁻¹. Small imaginary wavenumbers, which waters' nearly free turns often give, count as real. The terms include the spin's multiplicity and the symmetry number, which for a complex and its clusters is that of its donors on the nearest ideal polyhedron, halved if it's chiral and its ligand isn't. A linear complex has the whole molecule's, if that is larger. Other forms, conformers and orbital degeneracy aren't counted. Solutes are at 1 mol/L, and water is the pure liquid.", "stand_ins": "So it searched again, with a closed-shell element standing in for the centre, for the forms of [Fe(C₃H₇NO₂)(OH)(H₂O)₄]²⁺. DFT relaxed both results with the real element, and the second was taken if it was clearly lower or a new form.", "energies": "Final energies are single points by PySCF, in the def2-TZVPD basis with density fitting, in SMD's continuum of water at 25 °C, with SMD18's radii for Br and I and at least 2 Å for each metal. Elements past Kr have def2's scalar-relativistic core potentials, and there is no other relativity, no spin–orbit coupling and no counterpoise correction. The second continuum is C-PCM, with 1.2 times the van der Waals radii (1.32 Å for H, and at least 2.4 Å for metals) and no surface tensions. The values in a vacuum are on the same structures. There most ions with two or more negative charges don't bind their last electrons, which only the basis holds in. Open shells are unrestricted. Several fillings of the centre's open shell were tried where its levels lie close.", "water": "With outer waters, a water molecule's chemical potential is the step from (H₂O)₁₂ to (H₂O)₁₃, by the means of about 16 searches of each. Without them, it's that of one molecule in the continuum, at 55.34 mol/L.", "properties": "Charges, spins and Wiberg's bond orders are of ωB97M-V's orbitals in SMD, in intrinsic atomic orbitals that are built on the free atoms' Hartree–Fock orbitals. The frontier levels are that calculation's too, where the lowest empty one is often a diffuse state, and the dipole is about the centre of mass.", "tests": "Of 464 species that were searched again with twice the starts, 13 came out over 14 kJ/mol lower with outer waters, which is 2.5 powers of ten in a constant, and 13 as much higher. The largest fall was 25 kJ/mol. Of 925 searches of outer waters on ions that had several, 1 ended over 25 kJ/mol above their middle one, or the lower of two. Such a stray is left out, but wouldn't be noticed in a complex with a ligand, which nearly always has only one. In 189 reactions with no outer waters, ωB97M-V/def2-QZVPPD was 2.9 kJ/mol from the main method on average (4.2% of their free energies' mean size). In 189 reactions with no outer waters, ωB97M-V by Psi4 was 0.9 kJ/mol from the main method on average (1.3% of their free energies' mean size).", "runs": "The runs below include those on rival forms, whose warnings needn't apply to the forms that are used."}, "results": [{"model": "with 12 outer waters", "equation": "[Fe(H₂O)₆]³⁺ + C₃H₆NO₂⁻ ⇌ [Fe(C₃H₇NO₂)(OH)(H₂O)₄]²⁺ + H₂O", "known_error": "Against 553 binding constants that were measured, or follow from measured constants, ωB97M-V's values with 12 outer waters were 2.5 powers of ten off on average (50% of their mean size), with a mean error of +1.8. The other methods' average misses were: PBE0-D3(BJ) 3.3, r²SCAN-D4 2.9, CCSD(T) 2.5 (on 131). Between like-charged cases that differ only in the ion or the ligand, the 2741 changes were off by 67% of their measured mean size, and 92% of the 1754 of a power of ten or more had the right sign. Within one oxidation state, the 2708 changes were off by 67% of their measured mean size, and 92% of the 1736 of a power of ten or more had the right sign. The check of ωB97M-V, whose marks were 2 powers of ten, 50% and 85%, was missed. For the 172 with a ligand that we class, like this one, as binding by two donors, the mean error was +2.3, with a standard deviation of 1.8. For the 51 with this case's charges, the mean error was +0.3, with a standard deviation of 2.1. For the 19 with this ion, the mean error was +2.4, with a standard deviation of 4.2. For the 2 with this ligand, the mean error was +3.1.", "scatter": "Independent searches of one solute's outer waters scatter by about 6 kJ/mol, which here is a standard deviation of about 1.3 in the value.", "log₁₀ K of binding": {"ωB97M-V": 8.8, "PBE0-D3(BJ)": 9.6, "r²SCAN-D4": 10.0}, "agreement": "The 3 methods agree in sign, and span 1.2, or 14% of ωB97M-V's value. They share the structures and the model of the water, whose errors aren't in that spread."}, {"model": "with no outer waters", "equation": "[Fe(H₂O)₆]³⁺ + C₃H₆NO₂⁻ ⇌ [Fe(C₃H₇NO₂)(OH)(H₂O)₄]²⁺ + H₂O", "known_error": "Against 553 binding constants that were measured, or follow from measured constants, ωB97M-V's values with no outer waters were 9.3 powers of ten off on average (185% of their mean size), with a mean error of +9.3. The other methods' average misses were: PBE0-D3(BJ) 10.0, r²SCAN-D4 10.1, LC-ωPBE-D3(BJ) 10.4, CCSD(T) 9.1 (on 188). Between like-charged cases that differ only in the ion or the ligand, the 2741 changes were off by 121% of their measured mean size, and 93% of the 1754 of a power of ten or more had the right sign. Within one oxidation state, the 2708 changes were off by 120% of their measured mean size, and 93% of the 1736 of a power of ten or more had the right sign. The check of ωB97M-V, whose marks were 2 powers of ten, 50% and 85%, was missed. For the 172 with a ligand that we class, like this one, as binding by two donors, the mean error was +9.8, with a standard deviation of 4.6. For the 51 with this case's charges, the mean error was +10.5, with a standard deviation of 5.4. For the 19 with this ion, the mean error was +18.2, with a standard deviation of 9.7. For the 2 with this ligand, the mean error was +9.5.", "log₁₀ K of binding": {"ωB97M-V": 23.6, "PBE0-D3(BJ)": 25.2, "r²SCAN-D4": 26.6, "LC-ωPBE-D3(BJ)": 25.1}, "agreement": "The 4 methods agree in sign, and span 3.0, or 13% of ωB97M-V's value. They share the structures and the model of the water, whose errors aren't in that spread.", "in_another_continuum": {"ωB97M-V in C-PCM": 36.0}}], "free_energy's_parts_kJ_per_mol": {"ωB97M-V energy in a vacuum": -1495.1, "ωB97M-V SMD solvation": 1336.6, "B3LYP-D4 nuclear motion, with spin and symmetry": 24.0, "total with no outer waters": -134.5, "ωB97M-V change to the model with outer waters": 84.2, "total with 12 outer waters": -50.3}, "species": [{"species": "[Fe(H₂O)₆]³⁺", "spin": "sextet", "spins_tried": ["sextet"], "ωB97M-V_⟨S²⟩": 8.754, "coordination_number": 6, "shape": "octahedral", "bonds_to_the_centre": [{"donor": "H₂O", "B3LYP-D4_lengths_Å": [2.031, 2.032, 2.033, 2.034, 2.035, 2.036], "ωB97M-V_bond_orders": [0.27, 0.26, 0.27, 0.27, 0.27, 0.27]}], "ωB97M-V_charges_e": {"Fe": 2.03, "H₂O, on average": 0.16}, "ωB97M-V_spin_on_the_centre": 4.42, "most_positive_proton": {"on": "O", "ωB97M-V_charge_e": 0.46, "B3LYP-D4_bond_length_Å": 0.974}, "ωB97M-V_levels_eV": {"highest filled": -12.939, "lowest empty": -2.692}, "ωB97M-V_dipole_D": 3.85, "ωB97M-V_SMD_solvation_energy_kJ_per_mol": -1959.8, "B3LYP-D4_zero_point_energy_kJ_per_mol": 389.2, "symmetry_number": 24, "searched": {"relaxations by the learned potential": 264, "constitutions ranked by DFT": 7, "forms that DFT began to relax": 4}, "its_clusters_with_outer_waters": [{"hydrogen_bonds_given_to_the_outer_waters": 12, "hydrogen_bonds_taken_from_them": 2, "ωB97M-V_charge_on_them_e": 1.03, "B3LYP-D4_bonds_to_the_centre_Å": {"H₂O": [2.023, 2.024, 2.038, 2.044, 2.055, 2.057]}, "ωB97M-V_chemical_potential_less_that_with_no_outer_waters_kJ_per_mol": -102.1}, {"hydrogen_bonds_given_to_the_outer_waters": 12, "hydrogen_bonds_taken_from_them": 1, "ωB97M-V_charge_on_them_e": 1.04, "B3LYP-D4_bonds_to_the_centre_Å": {"H₂O": [2.01, 2.022, 2.025, 2.03, 2.066, 2.083]}, "ωB97M-V_chemical_potential_less_that_with_no_outer_waters_kJ_per_mol": -101.3}, {"hydrogen_bonds_given_to_the_outer_waters": 12, "hydrogen_bonds_taken_from_them": 1, "ωB97M-V_charge_on_them_e": 1.06, "B3LYP-D4_bonds_to_the_centre_Å": {"H₂O": [2.021, 2.022, 2.025, 2.046, 2.066, 2.074]}, "ωB97M-V_chemical_potential_less_that_with_no_outer_waters_kJ_per_mol": -102.6}]}, {"species": "C₃H₆NO₂⁻", "spin": "singlet", "most_positive_proton": {"on": "N", "ωB97M-V_charge_e": 0.291, "B3LYP-D4_bond_length_Å": 1.022}, "ωB97M-V_most_negative_donor's_charge_e": -0.79, "ωB97M-V_levels_eV": {"highest filled": -9.095, "lowest empty": 1.22}, "ωB97M-V_dipole_D": 9.44, "ωB97M-V_SMD_solvation_energy_kJ_per_mol": -305.9, "B3LYP-D4_zero_point_energy_kJ_per_mol": 247.6, "symmetry_number": 1, "searched": {"relaxations by the learned potential": 176, "constitutions ranked by DFT": 1, "forms that DFT began to relax": 3}, "its_clusters_with_outer_waters": [{"hydrogen_bonds_given_to_the_outer_waters": 0, "hydrogen_bonds_taken_from_them": 6, "ωB97M-V_charge_on_them_e": -0.46, "ωB97M-V_chemical_potential_less_that_with_no_outer_waters_kJ_per_mol": -16.1}, {"hydrogen_bonds_given_to_the_outer_waters": 0, "hydrogen_bonds_taken_from_them": 7, "ωB97M-V_charge_on_them_e": -0.47, "ωB97M-V_chemical_potential_less_that_with_no_outer_waters_kJ_per_mol": -20.1}, {"hydrogen_bonds_given_to_the_outer_waters": 0, "hydrogen_bonds_taken_from_them": 5, "ωB97M-V_charge_on_them_e": -0.43, "ωB97M-V_chemical_potential_less_that_with_no_outer_waters_kJ_per_mol": -13.7}]}, {"species": "[Fe(C₃H₇NO₂)(OH)(H₂O)₄]²⁺", "spin": "sextet", "spins_tried": ["sextet"], "ωB97M-V_⟨S²⟩": 8.757, "coordination_number": 6, "shape": "octahedral", "opposite_each_other": ["H₂O and H₂O", "H₂O and H₂O", "OH and carboxyl O of C₃H₇NO₂"], "bonds_to_the_centre": [{"donor": "carboxyl O of C₃H₇NO₂", "B3LYP-D4_lengths_Å": [2.053], "ωB97M-V_bond_orders": [0.22]}, {"donor": "OH", "B3LYP-D4_lengths_Å": [1.836], "ωB97M-V_bond_orders": [0.68]}, {"donor": "H₂O", "B3LYP-D4_lengths_Å": [2.079, 2.114, 2.122, 2.126], "ωB97M-V_bond_orders": [0.24, 0.21, 0.2, 0.2]}], "ωB97M-V_charges_e": {"Fe": 1.91, "C₃H₇NO₂": 0.27, "H₂O, on average": 0.1, "OH": -0.57}, "ωB97M-V_spin_on_the_centre": 4.31, "the_ligands'_movable_protons_are_on": {"amine N": 1}, "most_positive_proton": {"on": "O", "ωB97M-V_charge_e": 0.444, "B3LYP-D4_bond_length_Å": 0.972}, "ωB97M-V_levels_eV": {"highest filled": -10.716, "lowest empty": -1.335}, "ωB97M-V_dipole_D": 18.4, "ωB97M-V_SMD_solvation_energy_kJ_per_mol": -898.3, "B3LYP-D4_zero_point_energy_kJ_per_mol": 584.3, "symmetry_number": 4, "searched": {"relaxations by the learned potential": 660, "constitutions ranked by DFT": 79, "forms that DFT began to relax": 21}, "other_forms": [{"form": "[Fe(C₃H₇NO₂)(OH)(H₂O)₃]²⁺", "spin": "sextet", "shape": "octahedral", "donors": {"carboxyl O of C₃H₇NO₂": 2, "H₂O": 3, "OH": 1}, "the_ligands'_movable_protons_are_on": {"amine N": 1}, "free_energy_above_it_with_no_outer_waters_kJ_per_mol": {"ωB97M-V": 6.6, "PBE0-D3(BJ)": 9.1, "r²SCAN-D4": 8.7, "LC-ωPBE-D3(BJ)": 3.5}}, {"form": "[Fe(C₃H₆NO₂)(H₂O)₄]²⁺", "spin": "sextet", "shape": "octahedral", "donors": {"amine N of C₃H₆NO₂": 1, "carboxyl O of C₃H₆NO₂": 1, "H₂O": 4}, "free_energy_above_it_with_no_outer_waters_kJ_per_mol": {"ωB97M-V": 8.2, "PBE0-D3(BJ)": 7.9, "r²SCAN-D4": 18.3, "LC-ωPBE-D3(BJ)": 4.2}}], "B3LYP-D4_harmonic_wavenumbers_cm⁻¹": "11 28 40 83 101 104 119 121 133 150 155 169 176 184 192 196 200 209 230 237 274 294 326 336 355 388 402 410 418 431 438 504 542 609 619 630 638 648 653 768 839 923 968 986 1003 1117 1126 1202 1319 1372 1384 1429 1442 1462 1489 1565 1567 1569 1572 1575 1580 1629 2997 3046 3108 3136 3160 3404 3488 3495 3734 3737 3738 3775 3789 3810 3814 3815", "B3LYP-D4_atoms_Å": "Fe 0.000 0.000 0.000; N 3.327 0.658 -3.091; C 2.085 1.245 -3.684; C 1.788 0.601 -5.034; C 0.926 1.102 -2.695; O -0.175 1.585 -3.016; O 1.183 0.491 -1.604; H 3.547 1.074 -2.176; H 3.235 -0.358 -2.950; H 2.280 2.320 -3.807; H 2.641 0.740 -5.714; H 1.589 -0.476 -4.918; H 0.906 1.079 -5.479; O 0.568 1.894 0.749; O -1.603 0.924 -0.948; O -0.959 -0.505 1.482; O 1.811 -0.828 0.745; O -0.396 -1.783 -1.081; H 1.715 -1.597 1.332; H 0.249 -2.011 -1.772; H -1.236 1.244 -1.832; H -0.593 -1.057 2.191; H 0.571 1.983 1.717; H 4.133 0.816 -3.711; H -2.355 0.340 -1.142; H 2.472 -1.077 0.076; H -0.523 -2.586 -0.549; H 1.424 2.236 0.440", "its_clusters_with_outer_waters": [{"hydrogen_bonds_given_to_the_outer_waters": 9, "hydrogen_bonds_taken_from_them": 3, "ωB97M-V_charge_on_them_e": 0.57, "B3LYP-D4_bonds_to_the_centre_Å": {"carboxyl O of C₃H₇NO₂": [2.065], "OH": [1.883], "H₂O": [2.077, 2.083, 2.105, 2.113]}, "ωB97M-V_chemical_potential_less_that_with_no_outer_waters_kJ_per_mol": -43.4}], "the_first_cluster's_B3LYP-D4_atoms_Å": "Fe 0.000 0.000 0.000; N 3.253 0.095 -3.238; C 2.159 0.986 -3.711; C 1.569 0.453 -5.015; C 1.092 1.132 -2.622; O 0.095 1.835 -2.881; O 1.291 0.504 -1.531; H 3.736 0.485 -2.397; H 2.889 -0.851 -2.980; H 2.600 1.981 -3.875; H 2.358 0.361 -5.776; H 1.105 -0.533 -4.860; H 0.805 1.148 -5.389; O 0.346 1.932 0.680; O -1.585 0.788 -1.139; O -1.240 -0.459 1.342; O 1.589 -0.758 1.114; O -0.084 -1.832 -1.050; H 1.312 -1.598 1.612; H 0.778 -2.067 -1.503; H -1.127 1.304 -1.860; H -0.880 -0.839 2.159; H 0.148 2.042 1.652; H 3.959 -0.023 -3.974; H -2.096 0.069 -1.590; H 2.419 -1.010 0.618; H -0.341 -2.613 -0.490; H 1.288 2.222 0.577; O 3.009 2.519 0.750; H 3.258 3.445 0.892; H 3.046 2.088 1.639; O -1.017 -3.796 0.551; H -1.155 -4.697 0.223; H -1.913 -3.370 0.599; O 0.130 2.182 3.343; H -0.507 1.572 3.746; H 1.008 1.746 3.449; O 3.840 -1.474 -0.116; H 4.256 -0.612 -0.368; H 4.460 -1.924 0.476; O 2.587 -4.823 -3.356; H 2.297 -5.565 -2.803; H 3.501 -5.043 -3.597; O -3.199 -2.179 0.561; H -2.566 -1.485 0.881; H -3.244 -2.015 -0.401; O 2.265 -2.364 -2.176; H 2.423 -3.257 -2.564; H 2.898 -2.253 -1.430; O 4.554 1.017 -0.910; H 4.046 1.627 -0.317; H 5.460 1.357 -0.945; O 0.909 -2.945 2.355; H 0.220 -3.344 1.776; H 1.711 -3.506 2.242; O 2.593 1.004 2.986; H 2.266 0.280 2.400; H 3.232 0.599 3.590; O 3.280 -4.322 1.946; H 3.176 -5.251 1.685; H 3.837 -4.355 2.740; O -2.624 -1.493 -2.164; H -2.885 -1.631 -3.086; H -1.702 -1.819 -2.082"}], "run_times": ["a search by a learned potential (OrbMol-v2, with a cheap continuum), with single points by B3LYP-D4 in C-PCM water in PySCF, 3 runs (3 to 22 atoms): 18 to 140 s each on 8 vCPUs (AMD EPYC, Intel Xeon).", "relaxation of the likeliest forms by B3LYP-D4 in C-PCM water, in PySCF (22 atoms): 554 s on 8 vCPUs (AMD EPYC).", "a search by a learned potential (OrbMol-v2, with a cheap continuum), with single points and forces by B3LYP-D4 in C-PCM water in PySCF (22 atoms): 166 s on 8 vCPUs (AMD EPYC).", "relaxation of the likeliest forms by B3LYP-D4 in C-PCM water, in PySCF, 2 runs (3 to 12 atoms): 17 to 123 s each on 4 vCPUs (AMD EPYC).", "vibrations by B3LYP-D4 in C-PCM water, in PySCF, 2 runs (3 to 12 atoms): 5 to 163 s each on 4 vCPUs (AMD EPYC, Intel Xeon).", "def2-TZVPD single points in PySCF, in four functionals in SMD water, and in ωB97M-V also in C-PCM and a vacuum, 12 runs (3 to 28 atoms): 11 to 2,491 s each on 4 vCPUs (AMD EPYC, Intel Xeon).", "vibrations by B3LYP-D4 in C-PCM water, in PySCF, 4 runs (19 to 28 atoms): 302 to 1,915 s each on 16 vCPUs (AMD EPYC, Intel Xeon).", "a search of outer waters by a learned potential (OrbMol-v2, with a cheap continuum), 7 runs (48 to 64 atoms): 762 to 1,110 s each on 32 vCPUs (AMD EPYC, Intel Xeon).", "relaxation with outer waters by B3LYP-D4 in C-PCM water, in PySCF, 6 runs (48 to 55 atoms): 625 to 1,444 s each on 16 vCPUs (AMD EPYC, Intel Xeon).", "vibrations with outer waters by B3LYP-D4 in C-PCM water, in PySCF, 17 runs (48 to 64 atoms): 1,480 to 5,659 s each on 32 vCPUs (AMD EPYC, Intel Xeon).", "def2-TZVPD single points in PySCF, in three functionals in SMD water, 6 runs (48 to 55 atoms): 657 to 1,897 s each on 16 vCPUs (AMD EPYC, Intel Xeon).", "a search by a learned potential (OrbMol-v2, with a cheap continuum), with single points and forces by B3LYP-D4 in C-PCM water in PySCF, 2 runs (31 atoms): 892 to 1,039 s each on 16 vCPUs (AMD EPYC).", "relaxation of the likeliest forms by B3LYP-D4 in C-PCM water, in PySCF, 3 runs (28 atoms): 518 to 1,109 s each on 16 vCPUs (AMD EPYC).", "a search by a learned potential (OrbMol-v2, with a cheap continuum and a closed-shell stand-in for the centre), with single points and forces by B3LYP-D4 in C-PCM water in PySCF (28 atoms): 877 s on 16 vCPUs (AMD EPYC).", "relaxation with outer waters by B3LYP-D4 in C-PCM water, in PySCF (64 atoms): 2,336 s on 32 vCPUs (Intel Xeon).", "def2-TZVPD single points in PySCF, in three functionals in SMD water (64 atoms): 2,031 s on 32 vCPUs (AMD EPYC)."]}